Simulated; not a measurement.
{"formula": "Ti2TaTe6", "space_group": "C2/m", "property": "relaxed structure and formation energy", "method": {"name": "r²SCAN+rVV10", "program": "dft", "known_error": "On layered crystals in our tests, it missed measured formation enthalpies by 0.08 eV per atom and volumes by 1.9% on average. Its competing phases and elements may have used any of our builds. Put on one zero, their energies agreed within 0.13 meV per atom in nine of ten, but about one magnetic run in fifty ended in another state."}, "notes": ["A learned potential took the relaxation's first steps, and DFT finished it. No distortion of lower symmetry was looked for, except any that an order of spins or orbitals brings, so the crystal may be unstable against one.", "The values with spin–orbit coupling rest on a further run, with no atom moved. All the others leave it out.", "The hull is built from a list of measured and predicted phases of these elements, in the same method. Most of those were relaxed by a learned potential and then loosely by DFT, which in a few left the potential's cell as it was.", "In our tests the cohesive energies of 22 transition metals missed by 0.4 eV per atom on average, and a compound carries its elements' errors in proportion.", "The states at the Fermi level are averaged over about 0.1 eV.", "A label such as Te1 counts that element's sites, in the structure's order.", "The formation energy is relative to ω-Ti (lower in r²SCAN+rVV10 than its usual form), bcc Ta and trigonal Te.", "Our list of phases has no other structure of this formula, so none was compared."], "values": {"formation_energy_eV_per_atom": -0.685, "energy_above_hull_meV_per_atom": 11, "cohesive_energy_eV_per_atom": 4.37, "band_gap_eV": 0.0, "states_at_fermi_level_per_eV_per_atom": 0.49, "unenhanced_sommerfeld_coefficient_mJ_per_K2_per_mol_of_atoms": 1.16, "density_g_per_cm3": 7.01, "volume_Å3_per_atom": 27.43, "magnetic_order": "none", "formation_energy_with_spin_orbit_eV_per_atom": -0.681, "band_gap_with_spin_orbit_eV": 0.0, "states_at_fermi_level_with_spin_orbit_per_eV_per_atom": 0.5, "dimensions_of_bonding": 2, "is_polar": false, "nearest_neighbours_Å": {"Ti–Te": 2.76, "Ta–Te": 2.78}, "neighbours": {"Ti": "6 Te (1 at 2.76, 4 at 2.77 and 1 at 2.78 Å) [TiTe₆ octahedron, angles 85 to 95°]", "Ta": "6 Te (2 at 2.78 and 4 at 2.79 Å) [TaTe₆ octahedron, angles 85 to 95°]", "Te1": "2 Ti at 2.77 Å and 1 Ta at 2.78 Å", "Te2": "3 Ti (1 at 2.76 and 2 at 2.77 Å)", "Te3": "1 Ti at 2.78 Å and 2 Ta at 2.79 Å"}, "shortest_distances_of_other_pairs_Å": {"Ti–Ti": 3.75, "Ta–Ta": 3.76, "Ti–Ta": 3.76}, "lowest_mixture_of_other_formulas": [{"formula": "TiTe2", "space_group": "P-3m1", "share_of_atoms": 0.667, "formation_energy_eV_per_atom": -0.83, "structure_is_from": "the Materials Project"}, {"formula": "TaTe2", "space_group": "C2/m", "share_of_atoms": 0.333, "formation_energy_eV_per_atom": -0.428, "structure_is_from": "the Materials Project"}], "energy_above_that_mixture_meV_per_atom": 11}, "structure": {"cell": {"a": 14.957, "b": 3.757, "c": 9.361, "beta": 110.21}, "sites": [["Ti", "4i", 0.3333, 0, 0.666], ["Ta", "2a", 0, 0, 0], ["Te", "4i", 0.0261, 0, 0.3091], ["Te", "4i", 0.3071, 0, 0.3593], ["Te", "4i", 0.3571, 0, 0.9736]], "relaxed_in": "r²SCAN+rVV10", "before_relaxation": {"source": "a calculated one from the Alexandria database", "space_group": "C2/m", "cell": {"a": 15.481, "b": 3.741, "c": 9.576, "beta": 112.5}, "sites": [["Ti", "4i", 0.3334, 0, 0.666], ["Ta", "2a", 0, 0, 0], ["Te", "4i", 0.0281, 0, 0.3073], ["Te", "4i", 0.305, 0, 0.3618], ["Te", "4i", 0.3588, 0, 0.9709]]}}, "notes_on_the_results": {"notes": ["Through its 6 Te, Ti shares edges with 4 Ti and 2 Ta. Through its 6 Te, Ta shares edges with 4 Ti and 2 Ta.", "The strongest bonds, judged by their lengths, form layers, and the shortest contact between those is Te–Te at 3.89 Å.", "The relaxed crystal is itself among the listed phases, one from Alexandria.", "No lower state came from starting with parallel or opposed spins."]}, "run_times": {"relaxation_and_ground_state": ["The learned potential PET-MAD, first guess at the structure, which DFT may not use (9 atoms): 16 s on 4 vCPUs (AMD EPYC).", "r²SCAN+rVV10 single point, 4 runs (9 atoms): from 10 s (144 k-points, light settings) to 14 s (36 k-points, spin-polarised) on 4 vCPUs (AMD EPYC), summing to 49 s.", "r²SCAN+rVV10 single point, 8 runs (spin-polarised, light settings): from 7 s (9 atoms, 144 k-points) to 69 s (18 atoms, 72 k-points) on 16 vCPUs (AMD EPYC), summing to 3.7 min.", "r²SCAN+rVV10 relaxation, 2 runs (9 atoms): 19 s (144 k-points, 8 steps) and 21 s (441 k-points, 3 steps) on 16 vCPUs (AMD EPYC).", "r²SCAN+rVV10 single point with band energies (9 atoms, 225 k-points, bands at 268 k-points): 18 s on 16 vCPUs (AMD EPYC).", "r²SCAN+rVV10 single point with density of states (9 atoms, 81 k-points, 648-point k-mesh for the density of states): 12 s on 16 vCPUs (AMD EPYC).", "r²SCAN+rVV10+SOC single point with density of states (9 atoms, 81 k-points, 648-point k-mesh for the density of states): 35 s on 16 vCPUs (AMD EPYC).", "Together these used 92 vCPU-minutes."]}}